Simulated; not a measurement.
{"step": "H in the O vacancy → the vacancy + H on a nearby anion, in a cell of charge +1", "site": "a vacancy of O", "place": "1.8 Å into the amorphous ZrO₂ from interface 1, amorphous ZrO₂ under amorphous Al₂O₃", "stack": "amorphous ZrO₂ on amorphous Al₂O₃", "series": ["the reactions of one O vacancy (at O50, a vacancy of O) in a stack of amorphous ZrO₂ on amorphous Al₂O₃, by the reagent", "the step H in the O vacancy → the vacancy + H on a nearby anion, in a cell of charge +1, at the O vacancy of amorphous ZrO₂ in a stack of amorphous ZrO₂ on amorphous Al₂O₃, by its depth at interface 1, amorphous ZrO₂ under amorphous Al₂O₃"], "model": "The clean cell has 250 atoms and is 11.0 × 11.0 Å in the plane. It repeats 12 Å of amorphous ZrO₂ and 11 Å of amorphous Al₂O₃, with no vacuum. The periodic stack has 12 Å of amorphous ZrO₂ and 11 Å of amorphous Al₂O₃, with two abrupt interfaces and no hydrogen. Both glasses were melted and quenched together, with walls to keep their cations from mixing, on the learned potential NEP89, and then annealed on the learned potential PET-MAD, while a restraint kept the layers from polarising along the normal. This one was chosen from 8 that r²SCAN relaxed, by their energies, gaps, built-in fields and odd coordinations. It was made with Hf, of which Zr then replaced all. r²SCAN aged it by keeping whichever of 294 local disturbances lowered it, and relaxed its atoms and its period at a fixed area. The glass rearranged a little on that replacement, with atoms moving by up to 1.3 Å. It is one model of many possible local structures.", "method": "Plane-wave PAW DFT in our DFT code, with waves that fade out about a cutoff of 510 eV and end at 561, the one k-point (¼, ¼, ¼) and 0.01 eV of Gaussian smearing. A model of springs sketched routes for this step, with its possible partners and the sides from which they meet. A learned potential followed those, and proposed 4 routes. The meta-GGA r²SCAN took a single point at each one's top, and relaxed the ends of the lowest 2, with all atoms free in a fixed lattice. It ran a climbing-image nudged elastic band of five inner images on 1 of them. The screened hybrid HSE06 then relaxed that route's ends and band again. The values in the double range-separated hybrid HISS are single points on HSE06's structures. A charge's periodic images are removed by this study's own solution of Komsa and Pasquarello's model for layered dielectrics. A band edge is the bulk's in the same functional, lined up by the potential in its layer. Every functional's start, top and end were solved with a search for lower electronic states. This is one step at one site of one model, and another mechanism can be lower. The energies have no vibrations, tunnelling or temperature.", "known_errors": "Against 10 measured activation energies of H₂'s reaction with dangling bonds and of the H's loss, with zero-point terms, HSE06 was 0.35 eV off on average (16% of their size). That missed our marks, but beat predicting no change between like cases. The others' mean misses were: HISS 0.36 eV (17%), r²SCAN 0.39 eV (18%). At the Si and Ge of a channel, its barriers counted from H₂ in the gas were on average 0.33 eV too low (21%), and its energies to free an H atom 0.48 eV too high (18%). Some of the measured barriers count from H₂ dissolved in the oxide, which could move that first error by 0.1 eV (6%) either way. Those are all in Si, SiGe, SiC or SiO₂, and no other material's, passivant's or step's energy was checked. In 162 cases drawn at random, a wider search from another seed found a top over 0.1 eV lower in r²SCAN for 11, by up to 1.05 eV (65% of its barrier). In 124 cases, VASP's r²SCAN barrier on the same structures differed by 0.01 eV on average (0.9%).", "notes": ["In HSE06 and r²SCAN the program warned that an end may lie above its minimum, which would make the barrier from it too low.", "In HSE06 the path dips at least 0.09 eV under its start on that side of the top, so the barrier from that dip is higher.", "In r²SCAN another route's end, with the products placed otherwise, lies 0.48 eV under this one's, so the barrier from there is that much higher.", "The two paths differ in whether Zr9–O237 changes, so some of the functionals' spread may come from that."], "conventions": "The reaction energy is the end's less the start's. Each is this route's own local minimum, with the reactants or the products side by side, and their lowest form can lie well under it. Atoms keep their numbers in the clean stack, but for added ones and the site's own H, which follow those, and z runs across the layers. Each near atom is given in one periodic image, so a bond may cross the cell's edge. An IAO charge is an atom's charge in our DFT code's intrinsic atomic orbitals. This thin cell's gap is wider than the bulk's, so it can hold a carrier on atoms that it would leave in a thick layer.", "bonds_in_HSE06": {"broken": ["Zr15–H251", "Zr17–H251", "Zr36–O237", "O86–Al161"], "formed": ["Zr9–O237", "Zr31–O99", "O179–H251"]}, "barrier_eV": {"HSE06": 3.15, "HISS": 3.38, "r²SCAN": 3.13}, "reverse_barrier_eV": {"HSE06": 0.23, "HISS": 0.24, "r²SCAN": 0.22}, "reaction_energy_eV": {"HSE06": 2.92, "HISS": 3.14, "r²SCAN": 2.91}, "agreement_of_the_functionals": {"spread_of_the_barrier": "0.25 eV, or 8% of HSE06's barrier", "all_give_the_reaction_energy_one_sign": true}, "paths": {"HSE06": {"distance_along_it_angstrom": [0.0, 0.69, 1.42, 2.1, 2.81, 3.64, 4.45], "uncorrected_energy_eV": [0.0, -0.02, -0.09, 0.02, 0.79, 3.16, 2.94], "lengths_angstrom": {"Zr9–O237": [2.87, 2.52, 2.26, 2.25, 2.26, 2.26, 2.25], "Zr15–H251": [1.99, 1.99, 1.99, 1.98, 1.89, 2.12, 2.64], "Zr17–H251": [2.14, 2.15, 2.25, 2.79, 3.19, 3.74, 4.17], "Zr31–O99": [2.99, 2.98, 2.92, 2.74, 2.69, 2.67, 2.43], "Zr36–O237": [2.2, 2.71, 3.13, 3.14, 3.13, 3.13, 3.19], "Zr40–H251": [2.98, 2.97, 2.83, 2.26, 2.22, 2.28, 2.46], "O86–Al161": [2.07, 2.45, 2.71, 2.71, 2.7, 2.71, 2.72], "O179–H251": [2.58, 2.57, 2.53, 2.3, 1.92, 1.06, 0.97]}}, "r²SCAN": {"distance_along_it_angstrom": [0.0, 0.73, 1.35, 1.98, 2.67, 3.44, 4.21], "uncorrected_energy_eV": [0.0, -0.02, -0.02, 0.13, 1.04, 3.14, 2.93], "lengths_angstrom": {"Zr15–H251": [1.99, 1.99, 1.99, 1.96, 1.88, 2.13, 2.66], "Zr17–H251": [2.12, 2.14, 2.32, 2.81, 3.23, 3.73, 4.17], "Zr31–O99": [2.92, 2.91, 2.82, 2.65, 2.64, 2.59, 2.41], "Zr36–O237": [2.23, 2.79, 3.07, 3.08, 3.08, 3.08, 3.15], "Zr40–H251": [2.99, 2.97, 2.71, 2.25, 2.24, 2.31, 2.48], "O86–Al161": [2.06, 2.43, 2.64, 2.65, 2.65, 2.66, 2.67], "O179–H251": [2.6, 2.59, 2.51, 2.28, 1.87, 1.06, 0.97]}}}, "hydrogen's_vibrations_in_r²SCAN": {"moving_atoms_with_all_others_held": ["H251"], "harmonic_modes_per_cm": {"start": [830, 961, 1452], "top": ["629i", 1072, 2124], "end": [713, 794, 3524]}, "zero_point_energy_to_add_eV": {"barrier": {"H": -0.003, "D": -0.002}, "reverse_barrier": {"H": -0.114, "D": -0.081}, "reaction_energy": {"H": 0.111, "D": 0.078}}}, "rates": {"about": "Estimates as (kT/h) exp(−barrier/kT), with any zero-point term above, and with no entropy or tunnelling. They are for atoms that already lie as at that end, so the supply of a reactant isn't in them. A barrier under 0.15 eV has none, nor has a path with no top between its ends, or an end that is held or that lies over a dip. The isotope ratio is from the harmonic partition functions of the modes above. An error of 0.1 eV is a factor of 18 at 125 °C, and of 6 at 400 °C.", "forward at 125 °C": {"log10_per_second": {"HSE06": -26.9, "HISS": -29.8, "r²SCAN": -26.7}, "spread_in_decades": 3.1, "rate_over_that_with_D_for_every_moving_H": 1.1}, "forward at 400 °C": {"log10_per_second": {"HSE06": -10.4, "HISS": -12.1, "r²SCAN": -10.3}, "spread_in_decades": 1.8, "rate_over_that_with_D_for_every_moving_H": 1.2}}, "electrons_in_HSE06": {"gap of amorphous ZrO₂, eV": 5.06, "start": {"iao_charges": {"H251": -0.32, "Zr15": 1.55, "Zr17": 1.67, "Zr2": 1.63, "Zr40": 1.62, "O179": -0.76}, "localised orbitals over the valence edge of amorphous ZrO₂": [{"eV": 0.11, "spin": "both", "filling": 1.0, "largest_shares": {"H251": 0.41, "O85": 0.12, "O210": 0.07}}]}, "top": {"iao_charges": {"H251": 0.27, "Zr15": 1.22, "Zr17": 1.64, "Zr2": 1.6, "Zr40": 1.5, "O179": -0.76}, "localised orbitals over the valence edge of amorphous ZrO₂": [{"eV": 3.54, "spin": "both", "filling": 1.0, "largest_shares": {"Zr15": 0.26, "H251": 0.21, "Zr40": 0.07, "O179": 0.06}}]}, "end": {"iao_charges": {"H251": 0.37, "Zr15": 1.26, "Zr17": 1.54, "Zr2": 1.53, "Zr40": 1.52, "O179": -0.75}, "localised orbitals over the valence edge of amorphous ZrO₂": [{"eV": 3.68, "spin": "both", "filling": 1.0, "largest_shares": {"Zr15": 0.3, "Zr17": 0.13, "Zr40": 0.08, "O226": 0.07}}, {"eV": 5.46, "spin": "both", "filling": 0.0, "largest_shares": {"Zr15": 0.06, "Zr29": 0.05, "Zr2": 0.05, "Zr11": 0.04}}]}}, "ends_in_HSE06": {"start": [{"atom": "H251", "bonds_angstrom": {"Zr15": 1.994, "Zr17": 2.136}, "bond_angles_degrees": [138.6]}, {"atom": "Zr15", "bonds_angstrom": {"H251": 1.994, "O179": 2.024, "O44": 2.051, "O221": 2.105, "O103": 2.114, "O226": 2.303, "O66": 2.607}}, {"atom": "Zr17", "bonds_angstrom": {"O197": 2.054, "O201": 2.067, "O85": 2.102, "O210": 2.109, "H251": 2.136, "O81": 2.405, "O93": 2.446}}, {"atom": "Zr2", "bonds_angstrom": {"O48": 1.99, "O210": 2.028, "O226": 2.05, "O247": 2.054, "O221": 2.122}}, {"atom": "Zr40", "bonds_angstrom": {"O90": 1.983, "O104": 2.054, "O47": 2.157, "O179": 2.163, "O89": 2.167, "O226": 2.333, "O111": 2.798}}, {"atom": "O179", "bonds_angstrom": {"Zr15": 2.024, "Zr31": 2.057, "Zr40": 2.163}, "bond_angles_degrees": [109.6, 112.8, 129.8]}], "end": [{"atom": "H251", "bonds_angstrom": {"O179": 0.968}}, {"atom": "Zr15", "bonds_angstrom": {"O221": 2.035, "O44": 2.099, "O103": 2.165, "O179": 2.187, "O226": 2.344, "O66": 2.621}}, {"atom": "Zr17", "bonds_angstrom": {"O197": 2.092, "O210": 2.104, "O201": 2.111, "O85": 2.114, "O93": 2.323, "O81": 2.442}}, {"atom": "Zr2", "bonds_angstrom": {"O48": 1.999, "O210": 2.012, "O226": 2.077, "O247": 2.085, "O221": 2.14}}, {"atom": "Zr40", "bonds_angstrom": {"O90": 2.009, "O104": 2.014, "O226": 2.217, "O47": 2.229, "O89": 2.269, "O179": 2.326}}, {"atom": "O179", "bonds_angstrom": {"H251": 0.968, "Zr15": 2.187, "Zr31": 2.262, "Zr40": 2.326}, "bond_angles_degrees": [86.6, 98.3, 106.9, 107.3, 112.6, 134.7]}]}, "near_atoms_in_HSE06_angstrom": {"start": {"H251": [0.79, 0.99, 1.34], "O179": [0.38, -0.79, -0.48], "Zr15": [0.93, -1.0, 1.46], "Zr40": [1.72, 0.59, -1.47], "O47": [-0.08, 1.79, -1.58], "O66": [-1.5, -0.27, 2.06], "O85": [-1.07, 2.37, 1.04], "O226": [2.82, -0.16, 0.45], "O89": [0.41, -0.4, -2.89], "Zr31": [-0.43, -2.17, -1.77], "O44": [-0.33, -2.62, 1.62], "O51": [-1.97, -1.13, -2.69], "O103": [2.03, -2.65, 0.72], "O216": [-2.16, -2.59, -0.59], "Zr36": [-1.29, 0.84, -2.95], "O104": [2.58, 2.41, -1.04], "O237": [-2.78, 1.0, -1.35], "O221": [2.02, -0.28, 3.11], "Zr17": [0.31, 2.64, 2.6], "O90": [2.99, -0.46, -2.56], "O210": [2.4, 2.58, 2.27], "Zr2": [3.48, 0.88, 2.09], "O201": [-0.07, 1.16, 4.0], "O93": [1.03, 4.11, 0.79], "O245": [-0.44, -1.51, 4.18], "Al156": [-0.28, -3.14, 3.36], "O111": [2.28, 2.01, -3.81], "O99": [-2.19, -4.39, -2.74], "Zr9": [-4.37, 3.39, -1.43], "O86": [0.44, 1.23, -7.73], "Al161": [2.08, 0.81, -8.92]}, "top, those over 0.1 Å from the start": {"H251": [0.0, 0.0, 0.0], "O179": [0.22, -0.92, -0.48], "Zr15": [0.97, -1.04, 1.57], "Zr40": [1.73, 0.55, -1.38], "O47": [-0.16, 1.68, -1.62], "O89": [0.5, -0.52, -2.89], "Zr31": [-0.58, -2.3, -1.89], "O51": [-1.98, -0.91, -2.56], "O103": [2.0, -2.67, 0.63], "Zr36": [-1.06, 0.81, -3.24], "O237": [-3.27, 1.22, -1.06], "O111": [2.31, 2.03, -3.92], "O99": [-2.13, -4.31, -2.7], "Zr9": [-4.32, 3.2, -1.35], "O86": [0.15, 1.32, -7.55], "Al161": [2.34, 0.76, -9.05]}, "end, those over 0.1 Å from the start": {"H251": [-0.46, -0.1, -0.48], "O179": [0.14, -0.86, -0.45], "Zr15": [0.93, -0.98, 1.59], "Zr40": [1.75, 0.55, -1.35], "O47": [-0.18, 1.64, -1.6], "O89": [0.48, -0.56, -2.87], "Zr31": [-0.63, -2.37, -1.95], "O51": [-2.0, -0.89, -2.53], "O103": [1.95, -2.63, 0.64], "Zr36": [-1.05, 0.79, -3.25], "O237": [-3.3, 1.22, -1.04], "O111": [2.32, 2.05, -3.95], "O99": [-2.07, -4.18, -2.67], "Zr9": [-4.32, 3.21, -1.35], "O86": [0.16, 1.31, -7.55], "Al161": [2.35, 0.75, -9.06]}}, "run_times": ["r²SCAN relaxation in our DFT code (250 atoms): 46 s on 16 vCPUs (AMD EPYC).", "r²SCAN single point with a search for lower states in our DFT code, 5 runs (250 atoms): 138 to 1,244 s each on 16 vCPUs (AMD EPYC, Intel Xeon).", "sketches of the reaction's routes from a model of springs: 3 s on 2 vCPUs (Intel Xeon).", "searches for saddles and their ends with a learned potential, and not DFT (250 atoms): 30 s on one shared H100.", "r²SCAN single point in our DFT code, 4 runs (250 atoms): 61 to 112 s each on 16 vCPUs (AMD EPYC, Intel Xeon).", "r²SCAN relaxation of a reaction's end in our DFT code, 4 runs (250 atoms): 98 to 305 s each on 16 vCPUs (AMD EPYC, Intel Xeon).", "r²SCAN elastic band in our DFT code (250 atoms): 1,652 s on 16 vCPUs (Intel Xeon).", "HSE06 relaxation in our DFT code (250 atoms): 357 s on 16 vCPUs (AMD EPYC).", "HSE06 single point with a search for lower states in our DFT code (250 atoms): 613 s on 32 vCPUs (AMD EPYC).", "HSE06 relaxation of a reaction's end in our DFT code, 2 runs (250 atoms): 17 s each on one H100.", "HSE06 elastic band in our DFT code (250 atoms): 137 s on one H100.", "HSE06 single point with a search for lower states in our DFT code, 4 runs (250 atoms): 39 to 57 s each on one H100.", "HISS single point with a search for lower states in our DFT code, 4 runs (250 atoms): 67 to 140 s each on one H100.", "HISS single point with a search for lower states in our DFT code (250 atoms): 638 s on 32 vCPUs (AMD EPYC).", "r²SCAN displacements of hydrogen in our DFT code, 3 runs (250 atoms): 223 to 291 s each on 16 vCPUs (AMD EPYC, Intel Xeon)."]}